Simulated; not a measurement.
{"formula": "AgIBr", "space_group": "P-1", "property": "spin–orbit splittings at the band edges", "method": {"name": "r²SCAN with spin–orbit coupling", "program": "dft", "known_error": "In our tests on 11 semiconductors with no atom heavier than tellurium, r²SCAN's split-off energies were typically 5% under the measured ones (in Carrier and Wei, arXiv:cond-mat/0403409), while its gaps are usually too narrow, and its spin splittings have had only one test against measurement (Sakano et al., arXiv:1205.3005)."}, "notes": ["The bands, and so the gap, were made self-consistent with spin–orbit coupling, with no atom moved.", "The crystal has an inversion, which with time reversal keeps every level twofold, so no band's spins are split.", "Coordinates of k are in the reciprocal axes of the conventional cell."], "caution": "The crystal's structure or ground state is in some doubt; see the notes after the results.", "values": {"r²SCAN_gap_without_the_coupling_eV": 0.95, "r²SCAN_gap_with_the_coupling_eV": 0.92, "valence_top_at": "zone-boundary point k = (0.5, −0.5, 0)", "conduction_bottom_at": "near k = (0.05, 0.14, −0.34)", "valence_spin_splitting_meV": 0, "valence_spin_splitting_coefficient_α_eV_Å": 0, "conduction_spin_splitting_meV": 0, "conduction_spin_splitting_coefficient_α_eV_Å": 0}, "structure": {"cell": {"a": 4.177, "b": 5.679, "c": 8.821, "alpha": 113.54, "beta": 99.59, "gamma": 100.65}, "sites": [["Ag", "2i", 0.2438, 0.2283, 0.4092], ["I", "2i", 0.4061, 0.8905, 0.1069], ["Br", "2i", 0.1344, 0.6603, 0.3577]], "relaxed_in": "r²SCAN+rVV10", "starting_structure": "a calculated one from the Open Quantum Materials Database"}, "ground_state": {"method": "r²SCAN+rVV10", "program": "dft", "energy_above_hull_meV_per_atom": 35, "magnetic_order": "none"}, "notes_on_the_results": {"notes": ["Without the coupling, neither edge is a threefold level that lies clear of the other bands, so no split-off energy is given.", "The remaining notes are on the crystal's structure and ground state.", "The crystal's relaxation moved far from the starting structure.", "The crystal's strongest bonds, judged by their lengths, formed layers before its relaxation, and now form a three-dimensional network.", "At its size, the gap in r²SCAN+rVV10 is typically 20 to 40% too narrow, by our tests, and can be under half the real one."]}, "run_times": {"this_property": ["r²SCAN single point, 2 runs (6 atoms): 10 s (56 k-points) and 24 s (216 k-points) on 4 vCPUs (Intel Xeon).", "r²SCAN single point with band energies (6 atoms, 56 k-points, bands at 226 k-points): 9 s on 16 vCPUs (Intel Xeon).", "r²SCAN single point with band energies, 2 runs (6 atoms, 56 k-points): 14 s (bands at 45 k-points) and 24 s (bands at 105 k-points) on 4 vCPUs (Intel Xeon).", "r²SCAN+SOC single point with band energies (6 atoms, 56 k-points, with a search for the band edges over many further k-points): 14 s on 16 vCPUs (Intel Xeon).", "Together these used 11 vCPU-minutes."]}}